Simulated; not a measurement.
{"formula": "Rh2TiSn", "space_group": "I4/mmm", "property": "a structure, formation energy and energy above competing phases from up to four learned potentials", "method": {"name": "a look by learned potentials, starting from the crystal as relaxed in r²SCAN", "program": "UPET 0.3.1; MACE 0.3.16; ASE 3.30", "run_in": "the learned potential PET-MAD", "as_run": ["Learned potentials relaxed the crystal again, with its symmetry kept, so the structure and all values here come from their relaxations and not from DFT's. They give no moments and no gap. This is PET-MAD's structure."], "in_general": "Up to four learned potentials, and not DFT, relax the crystal, its elements and its likeliest competing phases: PET-MAD 1.6 and PET-OMATPES, which learned r²SCAN, and PET-OMat and MACE-MPA-0, which learned PBE. The first that suits it gives the values. None has dispersion or tells magnetic orders apart. For nine in ten dense, nonmagnetic crystals, volume was within 1% of r²SCAN's, and energy above competing phases within 25 meV per atom. ASE relaxes each structure, and our own scripts compare their energies. A gas is taken as a solid, with a fixed correction to r²SCAN's gas in the potentials that learned that functional."}, "notes": ["potential | learned from | space group | volume (Å³ per atom) | formation energy (eV per atom) | height above the lowest mixture (meV per atom)", "Fixed settings of the potentials' relaxations of a crystal and its competing phases, unless a run says otherwise: BFGS moves the atoms and the cell together, in steps of up to 0.15 Å, until the forces are under 0.003 eV/Å or ten energies in a row lie within 0.04 meV per atom. It stops after 300 steps, or fewer in a cell of over 20 atoms, and has then settled only if its energy moved by under 2 meV per atom in the last fifth of those steps."], "structure": {"cell": {"a": 4.12, "c": 7.311}, "sites": [["Rh", "4d", 0, 0.5, 0.25], ["Ti", "2a", 0, 0, 0], ["Sn", "2b", 0, 0, 0.5]], "relaxed_in": "r²SCAN", "starting_structure": "a calculated one from the Open Quantum Materials Database"}, "values": {"volume_in_a_learned_potential_at_its_own_relaxed_structure_in_Å³_per_atom": 15.57, "formation_energy_in_a_learned_potential_at_its_own_relaxed_structures_in_eV_per_atom": -0.768, "energy_above_competing_phases_in_a_learned_potential_at_its_own_relaxed_structures_in_meV_per_atom": -27}, "notes_on_the_results": {"notes": ["Learned potentials relaxed the crystal again, with its symmetry kept, so the structure and all values here come from their relaxations and not from DFT's. They give no moments and no gap. This is PET-MAD's structure.", "Relaxed Rh₂TiSn: space group I4/mmm, 4 atoms in the primitive cell, 15.57 Å³ per atom, 9.93 g/cm³", "{\"group\": \"I4/mmm\", \"cell\": {\"a\": 4.169, \"c\": 7.168}, \"sites\": [[\"Rh\", \"4d\", 0, 0.5, 0.25], [\"Ti\", \"2a\", 0, 0, 0], [\"Sn\", \"2b\", 0, 0, 0.5]]}", "Neighbours: Rh has 4 Ti at 2.75 Å, 4 Sn at 2.75 Å and 4 Rh at 2.95 Å [cuboctahedron]. Ti has 8 Rh at 2.75 Å and 4 Sn at 2.95 Å [cuboctahedron]. Sn has 8 Rh at 2.75 Å and 4 Ti at 2.95 Å [cuboctahedron].", "PET-MAD | r²SCAN | I4/mmm | 15.57 | −0.768 | −27", "PET-OMATPES | r²SCAN | I4/mmm | 15.57 | −0.775 | −47", "PET-OMat | PBE | I4/mmm | 15.85 | −0.721 | −35", "MACE-MPA-0 | PBE | I4/mmm | 15.70 | −0.749 | −55", "Each potential's energies are on its own scale. It relaxed the elements too, and the listed phases that were likeliest to compete: 10 compounds of other formulas. In PET-MAD the energy above these competing phases is −27 meV per atom, which is the height above the mixture.", "In PET-MAD, PET-OMATPES and MACE-MPA-0, the lowest mixture is 58% Ti₂Rh₃Sn₂ (structure by analogy, space group R3m), 33% Ti₂Rh₅Sn (from Alexandria, space group Pbam) and 8% RhSn (structure by analogy, space group Pnma), by atoms. In PET-OMat, it is 52% Ti₂Rh₃Sn₂ (structure by analogy, space group R3m), 40% Ti₂Rh₅Sn (from Alexandria, space group Pbam) and 8% RhSn₂ (structure by analogy, space group Fm-3m), by atoms.", "Relaxing the crystal took 6 steps in PET-MAD, 5 steps in PET-OMATPES (from PET-MAD's result), 3 steps in PET-OMat and 3 steps in MACE-MPA-0."]}, "run_times": {"this_calculation": ["The learned potentials MACE-MPA-0, PET-MAD, PET-OMat and PET-OMATPES, relaxation in each, 16 runs: from 12 s (4 atoms) to 41 s (2 atoms) on 4 vCPUs, summing to 6.0 min."]}}